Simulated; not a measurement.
{"formula": "La10In3Sn3", "space_group": "P-62m", "property": "orbital make-up of the electronic states", "method": {"name": "r²SCAN, with Löwdin's projections of the states", "program": "our DFT code", "known_error": "In our tests on 61 crystals, our DFT code and VASP agreed within 0.05 eV on a centre and 1 point on a share nine times in ten, but another choice of orbitals often changes a share by 10 to 60% of itself, and typically moves a centre by 0.1 eV, or by 0.3 for an early metal's d and 0.7 for a metal's p."}, "notes": ["Our DFT code projects the states on free atoms' orbitals, made orthogonal by Löwdin's method, and our own script averages over energy, so counts and shares are approximate.", "A shell's centre is the mean energy of the middle 80% of its filled states, over all its element's atoms, and its marks are the means around their 10% and 90% points. Its count includes its share of the bonds, so a formally empty shell has one too.", "Energies are from the Fermi level, and states are counted down to −12 eV, or −17 for La 5d, In 5s, In 5p, Sn 5s and Sn 5p. A shell may have gaps between its marks, so its centre is a mean and needn't be a level. Weight in a distant band can pull a mark far out, and the centre too.", "Densities of states are of both spins, and are converged to about 5%, except beside narrow peaks and in dips. Those at the Fermi level are averaged over about 0.1 eV, so beside a steep edge they take in its tail.", "The rest of the states lies in shells that aren't named, such as most elements' outer s, or in no orbital, as between the atoms. Most metals' empty p shells aren't projected on, so their neighbours' counts and shares take in part of that weight.", "The d shell of La is wide enough to take in part of the neighbours' states, so its weight in the filled states and at the Fermi level can be too high.", "The f shell of La is empty in the free atom, so its count is mixed in from other states, and its weight in the filled states and at the Fermi level depends much on the projection.", "These states are calculated without spin–orbit coupling, which would split In 5p and Sn 5p.", "The remaining notes are on the crystal's structure and ground state.", "r²SCAN can give a metal moments that are too large, or that the real one lacks, and can choose the wrong order."], "caution": "The crystal's structure or ground state is in some doubt; see the notes after the results.", "structure": {"cell": {"a": 9.653, "c": 6.919}, "sites": [["La", "3f", 0.2668, 0, 0], ["La", "3g", 0.7475, 0, 0.5], ["La", "4h", "1/3", "2/3", 0.2674], ["In", "3f", 0.6183, 0, 0], ["Sn", "3g", 0.3858, 0, 0.5]], "relaxed_in": "r²SCAN", "starting_structure": "a calculated one from the Alexandria database"}, "values": {"filled_shells": {"La 5d": {"electrons_per_atom": 2.0, "centre_eV": -1.27, "lower_mark_eV": -4.5, "upper_mark_eV": -0.2}, "La 4f": {"electrons_per_atom": 0.1, "centre_eV": -0.83, "lower_mark_eV": -2.7, "upper_mark_eV": -0.2}, "In 5s": {"electrons_per_atom": 1.2, "centre_eV": -5.06, "lower_mark_eV": -5.3, "upper_mark_eV": -3.9}, "In 5p": {"electrons_per_atom": 2.3, "centre_eV": -0.93, "lower_mark_eV": -2.2, "upper_mark_eV": -0.2}, "Sn 5s": {"electrons_per_atom": 1.4, "centre_eV": -6.9, "lower_mark_eV": -7.2, "upper_mark_eV": -5.9}, "Sn 5p": {"electrons_per_atom": 2.9, "centre_eV": -1.54, "lower_mark_eV": -2.4, "upper_mark_eV": -0.5}}, "states_at_the_fermi_level_per_eV_per_atom": 0.67, "mean_states_per_eV_per_atom_in_ranges_from_the_fermi_level": {"−1.5 to 0 eV": 1.05, "−0.3 to 0 eV": 1.04, "0 to 0.3 eV": 0.62, "0 to 1.5 eV": 1.13}, "shares_at_the_fermi_level_percent": {"La 5d": 53, "In 5p": 27, "Sn 5p": 8, "La 4f": 6, "the rest": 6}, "states_at_the_fermi_level_per_eV_per_atom_of_its_element": {"La 5d": 0.57, "La 4f": 0.063, "In 5s": 0.008, "In 5p": 0.97, "Sn 5s": 0.012, "Sn 5p": 0.29}}, "ground_state": {"method": "r²SCAN", "program": "our DFT code", "energy_above_hull_meV_per_atom": 38, "magnetic_order": "ferromagnetic", "kind_of_order_is_decided_in_this_method": false}, "notes_on_the_results": {"notes": ["Within 1.5 eV of the Fermi level the density of states, per eV and atom and averaged over about 0.1 eV, is highest (1.98) at the upper end of that range. Within 1.5 eV of the Fermi level it is lowest (0.59) at +0.15 eV.", "The remaining notes are on the crystal's structure and ground state.", "The magnetic order is undecided, since the lowest states are too close to rank with confidence."]}, "run_times": {"this_property": ["Our DFT code, r²SCAN single point with density of states (16 atoms, 5×5×5 k-mesh, 640-point k-mesh for the density of states, spin-polarised): 3.1 min on 16 vCPUs (AMD EPYC)."]}}